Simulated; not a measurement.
{"formula": "Ni3AlGe", "space_group": "P-1", "property": "orbital make-up of the electronic states", "method": {"name": "r²SCAN, with Löwdin's projections of the states", "program": "our DFT code", "known_error": "In our tests on 61 crystals, our DFT code and VASP agreed within 0.05 eV on a centre and 1 point on a share nine times in ten, but another choice of orbitals often changes a share by 10 to 60% of itself, and typically moves a centre by 0.1 eV, or by 0.3 for an early metal's d and 0.7 for a metal's p."}, "notes": ["Our DFT code projects the states on free atoms' orbitals, made orthogonal by Löwdin's method, and our own script averages over energy, so counts and shares are approximate.", "A shell's centre is the mean energy of the middle 80% of its filled states, over all its element's atoms, and its marks are the means around their 10% and 90% points. Its count includes its share of the bonds, so a formally empty shell has one too.", "Energies are from the Fermi level, and states are counted down to −12 eV, or −17 for Al 3p, Ge 4s and Ge 4p. A shell may have gaps between its marks, so its centre is a mean and needn't be a level. Weight in a distant band can pull a mark far out, and the centre too.", "Densities of states are of both spins, and are converged to about 5%, except beside narrow peaks and in dips. Those at the Fermi level are averaged over about 0.1 eV, so beside a steep edge they take in its tail.", "The rest of the states lies in shells that aren't named, such as most elements' outer s, or in no orbital, as between the atoms. Most metals' empty p shells aren't projected on, so their neighbours' counts and shares take in part of that weight."], "structure": {"cell": {"a": 4.65, "b": 4.679, "c": 6.465, "alpha": 72.58, "beta": 71.58, "gamma": 62.83}, "sites": [["Ni", "2i", 0.0362, 0.2521, 0.4513], ["Ni", "2i", 0.2368, 0.2199, 0.0384], ["Ni", "2i", 0.3449, 0.7541, 0.7681], ["Al", "2i", 0.4686, 0.2298, 0.6331], ["Ge", "2i", 0.1529, 0.7024, 0.1647]], "relaxed_in": "r²SCAN", "starting_structure": "a calculated one from the Alexandria database"}, "values": {"filled_shells": {"Ni 3d": {"electrons_per_atom": 8.9, "centre_eV": -2.11, "lower_mark_eV": -3.9, "upper_mark_eV": -0.8}, "Al 3p": {"electrons_per_atom": 2.4, "centre_eV": -4.67, "lower_mark_eV": -9.7, "upper_mark_eV": -1.4}, "Ge 4s": {"electrons_per_atom": 1.4, "centre_eV": -9.83, "lower_mark_eV": -12.1, "upper_mark_eV": -3.9}, "Ge 4p": {"electrons_per_atom": 3.0, "centre_eV": -4.9, "lower_mark_eV": -8.0, "upper_mark_eV": -1.7}}, "states_at_the_fermi_level_per_eV_per_atom": 0.32, "mean_states_per_eV_per_atom_in_ranges_from_the_fermi_level": {"−1.5 to 0 eV": 1.25, "−0.3 to 0 eV": 0.39, "0 to 0.3 eV": 0.35, "0 to 1.5 eV": 0.33}, "shares_at_the_fermi_level_percent": {"Ni 3d": 66, "Ge 4p": 12, "Al 3p": 10, "Ge 4s": 3, "the rest": 9}, "states_at_the_fermi_level_per_eV_per_atom_of_its_element": {"Ni 3d": 0.35, "Al 3p": 0.15, "Ge 4s": 0.043, "Ge 4p": 0.2}}, "ground_state": {"method": "r²SCAN", "program": "our DFT code", "energy_above_hull_meV_per_atom": 83, "magnetic_order": "none"}, "notes_on_the_results": {"notes": ["Within 1.5 eV of the Fermi level the density of states, per eV and atom and averaged over about 0.1 eV, is highest (2.09) at the lower end of that range. Within 1.5 eV of the Fermi level it is lowest (0.27) at +1.35 eV."]}, "run_times": {"this_property": ["Our DFT code, r²SCAN single point with density of states (10 atoms, 486 k-points, 2,816-point k-mesh for the density of states): 48 s on 16 vCPUs (AMD EPYC)."]}}